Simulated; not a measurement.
{"formula": "Ba2SeCl2", "space_group": "P-3m1", "property": "orbital make-up of the electronic states", "method": {"name": "r²SCAN+rVV10, with Löwdin's projections of the states", "program": "our DFT code", "known_error": "In our tests on 61 crystals, our DFT code and VASP agreed within 0.05 eV on a centre and 1 point on a share nine times in ten, but another choice of orbitals often changes a share by 10 to 60% of itself, and typically moves a centre by 0.1 eV, or by 0.3 for an early metal's d and 0.7 for a metal's p."}, "notes": ["Our DFT code projects the states on free atoms' orbitals, made orthogonal by Löwdin's method, and our own script averages over energy, so counts and shares are approximate.", "A shell's centre is the mean energy of the middle 80% of its filled states, over all its element's atoms, and its marks are the means around their 10% and 90% points. Its count includes its share of the bonds, so a formally empty shell has one too.", "Energies are from the valence-band top, and states are counted down to −17 eV. A shell may have gaps between its marks, so its centre is a mean and needn't be a level. Weight in a distant band can pull a mark far out, and the centre too.", "The shares of the highest filled and the lowest empty state are means over any states that are degenerate with them. Those within 0.3 eV can differ, since a flatter band nearby can outweigh that state.", "The rest of the states lies in shells that aren't named, such as most elements' outer s, or in no orbital, as between the atoms. Most metals' empty p shells aren't projected on, so their neighbours' counts and shares take in part of that weight.", "The empty d shell of Ba is projected on for the shares, and not for the counts.", "The d shell of Ba is wide enough to take in part of the neighbours' states, so its weight in the filled states can be too high.", "These states are calculated without spin–orbit coupling, which would split Ba 5p and Se 4p.", "The remaining notes are on the crystal's structure and ground state.", "The gap in r²SCAN+rVV10 is typically 20 to 30% too narrow, by our tests."], "values": {"filled_shells": {"Ba 5p": {"electrons_per_atom": 6.0, "centre_eV": -11.63, "lower_mark_eV": -12.0, "upper_mark_eV": -11.1}, "Se 4p": {"electrons_per_atom": 5.5, "centre_eV": -0.2, "lower_mark_eV": -0.7, "upper_mark_eV": 0.0}, "Cl 3p": {"electrons_per_atom": 5.8, "centre_eV": -2.58, "lower_mark_eV": -3.1, "upper_mark_eV": -2.0}}, "shares_within_0.3_eV_of_the_valence_band_top_percent": {"Se 4p": 78, "Ba 5d": 13, "Cl 3p": 5, "the rest": 4}, "shares_within_0.3_eV_of_the_conduction_band_bottom_percent": {"Ba 5d": 87, "Cl 3p": 5, "Se 4p": 1, "the rest": 8}, "shares_of_the_highest_filled_state_percent": {"Se 4p": 79, "Ba 5d": 11, "Cl 3p": 7, "the rest": 2}, "shares_of_the_lowest_empty_state_percent": {"Ba 5d": 87, "Cl 3p": 4, "the rest": 8}}, "structure": {"cell": {"a": 4.918, "c": 8.041}, "sites": [["Ba", "2d", "1/3", "2/3", 0.2254], ["Se", "1a", 0, 0, 0], ["Cl", "2d", "1/3", "2/3", 0.6278]], "relaxed_in": "r²SCAN+rVV10", "starting_structure": "a calculated one, made by putting other elements into a structure from the Materials Project or the Crystallography Open Database and relaxing it with the learned potential PET-OMat"}, "ground_state": {"method": "r²SCAN+rVV10", "program": "our DFT code", "energy_above_hull_meV_per_atom": 36, "magnetic_order": "none"}, "notes_on_the_results": {"notes": ["The highest energy at which Ba 5p holds most of the states is −11.28 eV, and the next band begins 1.20 eV above that."]}, "run_times": {"this_property": ["Our DFT code, r²SCAN+rVV10 single point with density of states, 2 runs (5 atoms, 108 k-points, 1,183-point k-mesh for the density of states): 6 to 9 s each on 16 vCPUs (Intel Xeon).", "Of these, the runs added for the analysis of the shells (methods run: r²SCAN+rVV10) used 2.4 vCPU-minutes.", "Of these, the runs added for the analysis of the band edges (methods run: r²SCAN+rVV10) used 96 vCPU-seconds.", "A calculation may also rest on runs that weren't added for it."]}}